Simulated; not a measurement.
{"formula": "BaSr5Ca6", "space_group": "Immm", "property": "orbital make-up of the electronic states", "method": {"name": "r²SCAN, with Löwdin's projections of the states", "program": "our DFT code", "known_error": "In our tests on 61 crystals, our DFT code and VASP agreed within 0.05 eV on a centre and 1 point on a share nine times in ten, but another choice of orbitals often changes a share by 10 to 60% of itself, and typically moves a centre by 0.1 eV, or by 0.3 for an early metal's d and 0.7 for a metal's p."}, "notes": ["Our DFT code projects the states on free atoms' orbitals, made orthogonal by Löwdin's method, and our own script averages over energy, so counts and shares are approximate."], "caution": "Some of these results are doubtful; see the notes after them.", "structure": {"cell": {"a": 5.877, "b": 11.647, "c": 17.67}, "sites": [["Ba", "2a", 0, 0, 0], ["Sr", "2d", 0.5, 0, 0.5], ["Sr", "4i", 0, 0, 0.3326], ["Sr", "4j", 0.5, 0, 0.1677], ["Ca", "4h", 0, 0.2453, 0.5], ["Ca", "8l", 0, 0.2524, 0.1678]], "relaxed_in": "r²SCAN", "starting_structure": "a calculated one from the Alexandria database"}, "values": {"filled_shells": null, "shares_at_the_fermi_level_percent": null}, "ground_state": {"method": "r²SCAN", "program": "our DFT code", "energy_above_hull_meV_per_atom": 33, "magnetic_order": "ferromagnetic", "kind_of_order_is_decided_in_this_method": false}, "notes_on_the_results": {"notes": ["A run for this analysis departs from the ground state's: a moment differs by 0.18 μB. So one of the two isn't converged, or they are in different states. For that reason its figures, which follow, don't count as the crystal's values. Filled states per atom, of the shells that this analysis covers, with their centre, and in brackets their mean energies around the 10% and the 90% mark: Ba 5p, 6.0 electrons at −14.50 eV (−14.52 to −14.45). Energies are from the Fermi level, and states are counted down to −17 eV. A shell may have gaps between its marks, and a little weight in a distant band can pull either one far out.", "A run for this analysis departs from the ground state's: a moment differs by 0.18 μB. So one of the two isn't converged, or they are in different states. For that reason its figures, which follow, don't count as the crystal's values. States at the Fermi level, per eV and per atom of each element: Ba 5d 1.370, Sr 4d 1.009 and Ca 3d 0.617. So the states there are 10% Ba 5d, 37% Sr 4d, 27% Ca 3d and 26% in other orbitals. The d shells of Ba, Sr and Ca are wide enough to take in part of their neighbours' states, so their shares can be too high. All the states, of both spins, per eV and atom: 1.144 at the Fermi level. Below it they average 1.101 over 0.3 eV and 0.839 over 1.5 eV, and above it 1.214 and 1.760. Within 1.5 eV of the Fermi level, and averaged over about 0.1 eV, that density is highest (2.23) at +1.05 eV. It is lowest (0.59) at the lower end of that range.", "The remaining notes are on the crystal's structure and ground state.", "The magnetic order is undecided, since the lowest states are too close to rank with confidence. DFT often gives a metal weak moments that the real one lacks, so this one's may not be real."]}, "run_times": {"this_property": ["Our DFT code, r²SCAN single point with density of states, 4 runs (12 atoms, 13×13×13 k-mesh for the density of states, spin-polarised): from 6.8 min (7×7×7 k-mesh) to 8.3 min (10×10×10 k-mesh) on 16 vCPUs (AMD EPYC), summing to 30 min.", "Of these, the runs added for the analysis of the shells (methods run: r²SCAN) used 4.0 vCPU-hours.", "Of these, the runs added for the analysis of the Fermi level (methods run: r²SCAN) used 4.0 vCPU-hours.", "A calculation may also rest on runs that weren't added for it."]}}